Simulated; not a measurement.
{"formula": "ScMg3Pd4", "space_group": "P4/mmm", "property": "optical response and colour of a metal", "method": {"name": "r²SCAN", "program": "dft", "known_error": "In our tests on 21 metals, its reflectance near 633 nm missed the measured one by 4 percentage points in the median, but by 19 to 28 in copper, TiN and AuAl₂, and in an earlier test by 38 in VN."}, "notes": ["The spectrum is that of independent particles, without local fields or spin–orbit coupling. The free electrons' damping isn't calculated, but taken as 0.1 eV. The transitions between bands are smeared by 0.1 eV, and their lifetimes, which would smooth peaks and dips, are left out.", "A reflectance is a flat surface's at normal incidence, and the colour is that of its mirror reflection in daylight. They and ε are means over polarisations. The film is free-standing and has that mean ε, and the sunlight is AM1.5G. The sphere is far smaller than the wavelength, and a value for a range is a mean over photon energy.", "The lowest plasmon is taken as the first energy at which ε₁ rises through zero with an ε₂ under 2, or under 5 if that zero is sharp. The strongest peak of energy loss can lie far higher. Over 8 eV ε₁ often grazes zero, so the plasmon can be many eV wide, and another zero could have counted. Its energy hasn't been tested against measurement."], "values": {"unscreened_plasma_energy_of_free_electrons_eV": 5.5, "least_unscreened_plasma_energy_over_polarisations_eV": 2.76, "polarisation_of_plasmon_and_onset": "across c", "lowest_plasmon_eV": 8.52, "interband_onset_eV": null, "reflectance_percent": {"450 nm": 49, "550 nm": 54, "633 nm": 58, "650 nm": 61}, "permittivity_at_633_nm": {"ε1": -6.3, "ε2": 10}, "interband_ε2": {"0.5 eV": 121, "0.75 eV": 51, "1 eV": 23, "1.25 eV": 16, "1.5 eV": 12, "2 eV": 10, "3 eV": 9.7, "5 eV": 5.1}, "plasmonic_quality_−ε1/ε2_at_633_nm": 0.63, "colour_CIELAB": {"L*": 79, "a*": 1, "b*": 5, "C*": 5}, "sunlight_absorbed_by_an_opaque_piece_percent": 30, "daylight_through_a_10_nm_film_percent": 38, "width_of_hyperbolic_range_eV": 0.0, "absorption_of_a_small_sphere_in_water_um2_per_um3": {"400 to 700 nm": 26, "700 to 1350 nm": 4.2}, "mean_interband_ε2_from_800_to_2500_nm": 40}, "structure": {"cell": {"a": 4.56, "c": 6.263}, "sites": [["Sc", "1a", 0, 0, 0], ["Mg", "1b", 0, 0, 0.5], ["Mg", "1c", 0.5, 0.5, 0], ["Mg", "1d", 0.5, 0.5, 0.5], ["Pd", "4i", 0, 0.5, 0.2536]], "relaxed_in": "r²SCAN", "starting_structure": "a calculated one from the Alexandria database"}, "ground_state": {"method": "r²SCAN", "program": "dft", "energy_above_hull_meV_per_atom": 0, "magnetic_order": "none"}, "notes_on_the_results": {"notes": ["The free electrons' plasma energy is 5.50 eV (6.4 across c and 2.8 along c). The plasmon is given for light polarised across c, where the crystal conducts best. That polarisation's ε₁ first rises through zero at 2.60 eV, but with an ε₂ of 9.6 that is too damped to count as a plasmon. The lowest zero that is sharp, or has little loss, is the plasmon at 8.52 eV.", "For light polarised across c, the ε₂ of the transitions between bands is already over 1 at 0.3 eV, the lowest energy that is looked at, so no onset is given. A clear window, in which it stays under 1 just above the plasmon, is looked for only where the plasmon lies under 5 eV.", "At 633 nm, by axis, ε is −4.4 + 7.6i across c and −10 + 15i along c. Depending on the polarisation, it reflects 54% across c and 65% along c, a contrast of 12 points by the unrounded values.", "The absorption of a small sphere of it in water has no strong, clear peak between 0.5 and 5 eV, but rises to 86 μm² per μm³ by 5 eV. The sphere's plasmon needs ε₁ near −3.5 and a small ε₂.", "From 0.3 eV, the lowest energy that is looked at, to 0.56 eV, ε₁ is negative for one polarisation and positive for another, and that is the widest of several such stretches. But to count as hyperbolic it has to be larger in size than ε₂ in both, and no such range is 0.05 eV wide. Within that stretch it comes nearest at 0.32 eV, where ε is −399 + 225i across c and 120 + 164i along c."]}, "run_times": {"this_property": ["r²SCAN single point with independent-particle optics (8 atoms, 490 k-points, 245-point k-mesh for the optics, 125 bands, k·p interpolation between the k-points): 66 s on 4 vCPUs (AMD EPYC)."]}}